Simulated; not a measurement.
{"material": "amorphous Sn₄₂Mg₃₀Zr₂₀Zn₈ oxide", "nominal_atomic_percent": {"Mg": 11.45, "O": 61.83, "Sn": 16.03, "Zn": 3.05, "Zr": 7.63}, "how_its_cells_were_made": "The learned potential PET-MAD-S 1.6 cooled 6 melts of about 100 atoms (starting temperature 3300 to 3700 K) at 72 to 240 K/ps, with its pressure corrected to DFT's, to 45% of their starting temperature, and then to 300 K in a few ps. VASP, in r²SCAN+rVV10 without spin, then relaxed each glass's atoms and volume at 0 K. Springs kept the hot anions from pairing. So fast a quench leaves more disorder than a real glass has, and the composition may really crystallise or unmix.", "cell": "Number 1 of 6. One cell's values scatter about the glass's.", "atoms_in_the_cell": {"Mg": 11, "O": 62, "Sn": 16, "Zn": 3, "Zr": 8}, "structure": {"method": "A learned potential's quench, last relaxed in r²SCAN+rVV10 by our DFT code.", "cubic_cell_side_angstrom": 10.706, "positions_angstrom": {"Mg": [[6.23, 5.46, 10.1], [10.2, 6.94, 9.03], [1.58, 10.17, 0.67], [4.9, 8.66, 10.29], [5.84, 3.47, 7.76], [9.95, 1.58, 1.84], [6.74, 7.74, 8.05], [6.75, 1.84, 3.41], [8.7, 4.77, 7.51], [0.74, 4.55, 0.12], [1.66, 6.14, 3.44]], "O": [[7.51, 3.65, 3.52], [7.91, 8.62, 6.34], [0.37, 5.47, 4.81], [2.43, 5.07, 6.96], [1.8, 3.59, 9.37], [7.36, 0.07, 3.98], [2.57, 1.84, 3.56], [7.98, 1.38, 1.82], [9.86, 0.53, 5.78], [6.97, 3.77, 0.41], [2.18, 1.17, 10.58], [10.22, 5.97, 10.66], [2.58, 10.17, 8.38], [8.53, 7.97, 9.01], [7.08, 0.52, 6.64], [4.33, 1.86, 7.78], [0.09, 0.19, 3.15], [5.05, 4.17, 6.07], [5.98, 5.86, 3.74], [3.94, 3.13, 1.16], [8.32, 5.85, 5.61], [7.96, 3.38, 6.2], [5.55, 0.68, 2.06], [2.96, 8.78, 10.69], [5.75, 8.74, 1.32], [5.02, 1.67, 4.46], [7.65, 6.38, 0.78], [1.13, 1.54, 7.89], [5.19, 1.21, 10.12], [2.26, 2.53, 5.99], [7.15, 2.09, 8.68], [4.59, 10.22, 6.4], [0.6, 7.66, 2.36], [2.04, 6.45, 9.62], [5.82, 9.34, 8.73], [7.47, 10.55, 10.58], [2.12, 7.66, 4.83], [9.43, 10.63, 8.27], [4.69, 9.26, 4.03], [5.09, 6.91, 9.3], [10.27, 2.82, 3.39], [10.21, 8.46, 4.91], [3.2, 4.71, 3.86], [1.81, 10.47, 5.29], [9.79, 3.01, 8.44], [8.91, 8.9, 1.31], [10.49, 2.93, 0.53], [5.35, 5.67, 1.28], [3.43, 6.96, 2.49], [1.78, 5.3, 1.54], [2.93, 7.52, 7.38], [4.58, 4.24, 9.18], [0.33, 8.63, 10.12], [10.37, 0.31, 0.2], [10.4, 2.99, 5.91], [0.36, 8.14, 7.48], [8.99, 5.83, 3.0], [5.59, 7.49, 6.13], [2.48, 9.86, 2.45], [6.85, 5.37, 7.88], [7.12, 8.32, 3.56], [10.56, 5.5, 7.61]], "Sn": [[9.49, 7.0, 1.42], [1.05, 9.19, 3.76], [7.02, 1.82, 0.08], [6.33, 5.67, 5.76], [9.16, 9.59, 10.03], [0.39, 1.8, 9.76], [5.78, 0.47, 8.2], [5.27, 7.59, 2.85], [3.67, 4.89, 1.94], [9.69, 9.43, 6.64], [7.16, 4.99, 2.1], [3.77, 3.15, 4.85], [1.13, 6.61, 6.3], [3.59, 5.85, 8.49], [1.96, 8.44, 8.95], [3.93, 0.36, 3.15]], "Zn": [[3.79, 8.4, 5.82], [2.11, 7.28, 0.94], [8.62, 7.41, 4.46]], "Zr": [[3.59, 2.47, 10.06], [9.33, 4.2, 4.54], [8.8, 1.77, 7.07], [6.43, 9.68, 5.35], [2.84, 0.6, 6.89], [7.23, 9.98, 2.05], [0.65, 1.56, 4.56], [1.0, 3.59, 7.41]]}}, "density": {"method": "The volume that VASP's r²SCAN+rVV10 gave after the learned potential's quench.", "known_error": "It was 4% from the measured density (root mean square) in 45 oxide glasses and dense films.", "g_per_cm3": 5.53}, "thermal_conductivity": {"method": "Calculated by the harmonic theory of Allen and Feldman, in r²SCAN+rVV10 without spin, by our plane-wave PAW DFT code. That relaxed the cell's atoms again at its volume, to 0.003 eV/Å, and found its force constants by perturbation theory, at 500 eV and Γ. They were interpolated to 4×4×4 wavevectors, with the long-ranged forces of the Born charges. A mode's diffusivity sums its couplings to the others by the heat flux, and we gave that sum's delta function a Gaussian's standard deviation of 1.2 meV, which is four spacings of the lower half of the modes. The modes have Bose–Einstein statistics, and the structure is frozen at every temperature. Anharmonicity, the long free paths of sound waves, any electrons' heat and a film's interfaces are left out.", "known_error": "It usually reads low, and it failed its check on films. For about 55 bulk oxide glasses at room temperature, it gave a median 0.8 of the measured value, and 0.65 to 1.1 for eight in ten. About a quarter of those were measured as diffusivities, which we multiplied by our own heat capacities. For 19 oxide and nitride films the median was 0.8 too, but that range was 0.5 to 1.6, and it predicted the changes between one laboratory's films no better than assuming none. In–Zn and In–Ga–Zn oxides read 0.45 to 0.75, and no oxide of Hf or Zr could be checked. Other temperatures are nearly unchecked, and the cold values can be much lower still, as Si₃N₄'s was at 100 K.", "at_300_k_w_per_m_k": 0.876, "along_x_y_and_z_at_300_k_w_per_m_k": [0.845, 0.937, 0.846], "by_temperature_w_per_m_k": {"100 K": 0.429, "150 K": 0.605, "200 K": 0.73, "250 K": 0.816, "300 K": 0.876, "400 K": 0.949, "500 K": 0.988, "600 K": 1.01}}, "dielectric_response": {"method": "Perturbation theory in r²SCAN+rVV10 by our DFT code, on a shifted 2×2×2 mesh, with the ions' part from the harmonic modes at Γ. One soft mode can dominate that part in a cell.", "known_error": "These weren't themselves checked against measurements. In 356 oxide cells both constants were a median 2% above those of a method in VASP, whose static constant erred by about 25% against measured oxides. That one was 1.6 to 1.8 times too high for five of nine films with much La or Zr, and only 0.4 to 0.6 of the four highest measured constants, those of Nb₂O₅, SrTa₂O₆, LaLuO₃ and a bismuth borate.", "electronic_dielectric_constant": 4.03, "static_dielectric_constant": 14.6, "mean_born_charges_e": {"Mg": 2.15, "O": -2.13, "Sn": 3.94, "Zn": 2.27, "Zr": 4.85}}, "notes_on_the_results": {"remarks": ["1 of the 6 melts showed Bragg peaks at first, and ended amorphous only when cooled again, faster."]}, "run_times": ["r²SCAN+rVV10 relaxation, perturbation theory with a field and Allen–Feldman sums in our DFT code (100 atoms): 575 s on 16 vCPUs (AMD EPYC)."]}